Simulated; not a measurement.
{"material": "amorphous In₀.₈Si₀.₂O₁.₆ on Si", "family": "amorphous insulators on silicon, germanium and other cubic channels", "design": {"channel": "Si", "host": "In", "guest": "Si", "share": 0.2, "nitrogen": 0}, "what": "one periodic stack of amorphous In₀.₈Si₀.₂O₁.₆ and Si(001), with two interfaces", "formula": "In40O96Si98", "method": "A stack is periodic, with two abrupt interfaces on Si(001), and has no native oxide, interlayer, hydrogen or fixed charge. The insulator has just enough extra anions to take the electrons of the faces' cut bonds. The insulator was melted and quenched between the faces by the learned potential PET-MAD, with every mass set to 25 u, under restraints that keep the channel whole, its back bonds free of anions, the anions apart and the film unpolarised. Then r²SCAN relaxed it for up to about eight steps at one k-point, with the channel's inner planes held, and lined up the two sides by the potentials at their atoms. The insulator's edges are medians over 6 cells of the glass alone, which PET-MAD quenched and r²SCAN relaxed. They are from PBE0 with 1/ε∞ of exact exchange, in one snapshot of PET-MAD's zero-point and 300 K vibrations. The channel's edges are HSE06's at r²SCAN's lattice, with the valence edge raised as spin–orbit coupling raises r²SCAN's. The code is our DFT code, but for the channel's lattice and spin–orbit shift and the glass's ε∞, which are VASP's.", "check_against_measurements": {"summary": "This method failed its check, against internal photoemission from one group on 12 channels and photoemission from seven groups on silicon. Between channels, a change in the insulator's conduction edge over the channel's valence edge was 0.68 eV off (root mean square), where 0.5 was allowed and predicting no change gives 0.70. A change of insulator was 0.69 eV off for electrons, against 0.64, and 0.87 for holes, against 0.92. Without silica, both were about twice as far off as predicting no change. Against internal photoemission, the conduction edges of insulators other than silica lay 0.5 eV too low on silicon, on average, and 0.5 eV too high on germanium. Barriers for holes were 0.7 eV too high on average, and Al₂O₃'s and HfO₂'s on silicon 0.9 to 2.3 eV too high. Nine of the alloy channels weren't compared, SiGe among them. The channel's gap, which the barrier for electrons subtracts, is unchecked, as are the density, the permittivity and the bonds.", "properties": {}}, "caveats": ["The potential feels no long-range field, and it sets where the ions near the interface end up, and so the interface's dipole. Melting eight pairs again in r²SCAN moved their mean barriers by up to 0.7 eV, and the standard errors leave that out.", "A stack has a gap if r²SCAN gives it over 0.3 eV at its one k-point. The others are averaged in, and the mean is unsound if they are the majority.", "By our own rule, a cell is partly crystallised if its cations' strongest Bragg peak is over half a perfect crystal's. Glassy ones have 0.15 to 0.4 of it, and some lie between.", "The hybrid's gaps of these glasses can miss those of real films by about 2 eV either way. Silica's is 9.9 eV against a measured 8.9 (Afanas'ev and Stesmans, 2000)."], "this_stack": {"electron_barrier_ev": null, "hole_barrier_ev": null, "r2scan_gap_at_one_k_point_ev": 0.235}, "mean_of_all_stacks": {"electron_barrier_ev": null, "hole_barrier_ev": null, "percent_with_a_gap": 20.0}, "partly_crystallised": false, "strongest_bragg_peak_of_the_cations": 0.229, "mean_atom_of_the_channel_faces": {"bonds_to_insulator_anions": 2.125, "bonds_to_insulator_cations": 0.0, "bonds_along_the_face": 0.0, "share_with_under_four_bonds": 0.0}, "largest_force_left_ev_angstrom": 0.113, "quench_ps": 13.8, "structure_from_learned_potential": {"lattice_angstrom": [[10.88, 0.0, 0.0], [0.0, 10.88, 0.0], [0.0, 0.0, 33.311]], "sites_fractional": [["Si", 0.0281, 0.0298, 0.4092], ["Si", 0.2306, 0.2405, 0.4092], ["Si", 0.0269, 0.496, 0.4139], ["Si", 0.2115, 0.7227, 0.4209], ["Si", 0.5098, 0.0165, 0.4098], ["Si", 0.7248, 0.2178, 0.4131], ["Si", 0.5336, 0.5221, 0.4094], ["Si", 0.737, 0.7349, 0.4105], ["Si", 0.1214, 0.3698, 0.3655], ["Si", 0.3757, 0.1304, 0.3688], ["Si", 0.1329, 0.8739, 0.3708], ["Si", 0.3758, 0.6284, 0.3703], ["Si", 0.6322, 0.3708, 0.37], ["Si", 0.8732, 0.1236, 0.3691], ["Si", 0.6224, 0.8733, 0.3692], ["Si", 0.8867, 0.6229, 0.3732], ["Si", 0.9942, 0.2473, 0.3262], ["Si", 0.253, 0.0002, 0.3279], ["Si", 0.002, 0.7523, 0.3291], ["Si", 0.2529, 0.4999, 0.3278], ["Si", 0.5005, 0.2542, 0.3275], ["Si", 0.7505, 0.9967, 0.3278], ["Si", 0.4983, 0.7493, 0.3275], ["Si", 0.7568, 0.5013, 0.3293], ["Si", 0.125, 0.125, 0.2858], ["Si", 0.375, 0.375, 0.2858], ["Si", 0.125, 0.625, 0.2858], ["Si", 0.375, 0.875, 0.2858], ["Si", 0.625, 0.125, 0.2858], ["Si", 0.875, 0.375, 0.2858], ["Si", 0.625, 0.625, 0.2858], ["Si", 0.875, 0.875, 0.2858], ["Si", 0.0, 0.0, 0.245], ["Si", 0.25, 0.25, 0.245], ["Si", 0.0, 0.5, 0.245], ["Si", 0.25, 0.75, 0.245], ["Si", 0.5, 0.0, 0.245], ["Si", 0.75, 0.25, 0.245], ["Si", 0.5, 0.5, 0.245], ["Si", 0.75, 0.75, 0.245], ["Si", 0.125, 0.375, 0.2041], ["Si", 0.375, 0.125, 0.2041], ["Si", 0.125, 0.875, 0.2041], ["Si", 0.375, 0.625, 0.2041], ["Si", 0.625, 0.375, 0.2041], ["Si", 0.875, 0.125, 0.2041], ["Si", 0.625, 0.875, 0.2041], ["Si", 0.875, 0.625, 0.2041], ["Si", 0.0, 0.25, 0.1633], ["Si", 0.25, 0.0, 0.1633], ["Si", 0.0, 0.75, 0.1633], ["Si", 0.25, 0.5, 0.1633], ["Si", 0.5, 0.25, 0.1633], ["Si", 0.75, 0.0, 0.1633], ["Si", 0.5, 0.75, 0.1633], ["Si", 0.75, 0.5, 0.1633], ["Si", 0.125, 0.125, 0.1225], ["Si", 0.375, 0.375, 0.1225], ["Si", 0.125, 0.625, 0.1225], ["Si", 0.375, 0.875, 0.1225], ["Si", 0.625, 0.125, 0.1225], ["Si", 0.875, 0.375, 0.1225], ["Si", 0.625, 0.625, 0.1225], ["Si", 0.875, 0.875, 0.1225], ["Si", 0.002, 0.0031, 0.0811], ["Si", 0.2516, 0.2487, 0.0814], ["Si", 0.9984, 0.5071, 0.0813], ["Si", 0.2482, 0.7511, 0.0798], ["Si", 0.5007, 0.002, 0.0796], ["Si", 0.7459, 0.2515, 0.0827], ["Si", 0.4956, 0.5044, 0.0807], ["Si", 0.748, 0.7534, 0.0809], ["Si", 0.1344, 0.3881, 0.0439], ["Si", 0.374, 0.1256, 0.0372], ["Si", 0.1297, 0.8836, 0.038], ["Si", 0.3815, 0.6378, 0.0374], ["Si", 0.6202, 0.3718, 0.0416], ["Si", 0.8759, 0.1355, 0.0431], ["Si", 0.6273, 0.8784, 0.038], ["Si", 0.8791, 0.6369, 0.0391], ["Si", 0.0171, 0.255, 0.0061], ["Si", 0.2852, 0.9732, 0.9945], ["Si", 0.9744, 0.7939, 0.9973], ["Si", 0.2684, 0.4942, 0.999], ["Si", 0.4718, 0.2773, 0.9972], ["Si", 0.7667, 0.0016, 0.0006], ["Si", 0.507, 0.7629, 0.9909], ["Si", 0.7285, 0.521, 0.0058], ["O", 0.454, 0.1329, 0.8777], ["O", 0.3308, 0.9789, 0.6128], ["O", 0.75, 0.3305, 0.7344], ["Si", 0.4286, 0.3787, 0.614], ["O", 0.0177, 0.8525, 0.5896], ["In", 0.7605, 0.7818, 0.6981], ["O", 0.2761, 0.4016, 0.7652], ["In", 0.1445, 0.7441, 0.5053], ["O", 0.9332, 0.2057, 0.7068], ["O", 0.6045, 0.8884, 0.6865], ["In", 0.3773, 0.6391, 0.5624], ["O", 0.0983, 0.947, 0.5166], ["In", 0.5885, 0.0554, 0.718], ["O", 0.9592, 0.999, 0.4515], ["O", 0.6128, 0.6147, 0.996], ["O", 0.7774, 0.7983, 0.4527], ["O", 0.703, 0.0378, 0.7663], ["In", 0.2631, 0.5742, 0.6538], ["O", 0.373, 0.3889, 0.9876], ["O", 0.7024, 0.1675, 0.6794], ["O", 0.0047, 0.4347, 0.7238], ["O", 0.0296, 0.7493, 0.9548], ["O", 0.7056, 0.0811, 0.9656], ["O", 0.3924, 0.8705, 0.9871], ["In", 0.8409, 0.9057, 0.7838], ["In", 0.6956, 0.7817, 0.8735], ["In", 0.164, 0.8157, 0.9197], ["In", 0.3827, 0.6692, 0.8653], ["In", 0.8836, 0.7117, 0.5725], ["In", 0.3526, 0.2943, 0.7129], ["O", 0.0658, 0.9216, 0.662], ["Si", 0.4062, 0.1052, 0.6252], ["Si", 0.7445, 0.8361, 0.4991], ["Si", 0.3096, 0.4397, 0.812], ["O", 0.1641, 0.2646, 0.7011], ["Si", 0.5884, 0.6938, 0.7884], ["O", 0.1307, 0.1338, 0.4223], ["In", 0.9451, 0.5399, 0.6635], ["In", 0.1395, 0.4744, 0.9062], ["O", 0.9921, 0.356, 0.5531], ["O", 0.6182, 0.1147, 0.4233], ["O", 0.824, 0.3901, 0.8086], ["O", 0.1054, 0.5087, 0.6273], ["O", 0.3414, 0.8346, 0.7001], ["O", 0.8457, 0.8055, 0.6396], ["O", 0.2393, 0.9973, 0.9469], ["Si", 0.351, 0.7256, 0.733], ["O", 0.4946, 0.4743, 0.4551], ["O", 0.029, 0.6433, 0.5409], ["O", 0.5656, 0.4203, 0.6049], ["In", 0.4482, 0.8544, 0.6499], ["In", 0.3, 0.0154, 0.8754], ["O", 0.6144, 0.8998, 0.5045], ["In", 0.4022, 0.317, 0.9011], ["In", 0.8926, 0.3322, 0.4974], ["In", 0.6522, 0.4244, 0.8426], ["O", 0.1044, 0.1422, 0.9915], ["O", 0.1302, 0.1148, 0.6053], ["O", 0.1016, 0.7854, 0.4477], ["O", 0.8027, 0.5992, 0.7039], ["In", 0.4438, 0.8293, 0.4898], ["O", 0.414, 0.3523, 0.8334], ["In", 0.5971, 0.5624, 0.9326], ["In", 0.1491, 0.5591, 0.7449], ["O", 0.7116, 0.9712, 0.8836], ["In", 0.6426, 0.5557, 0.4965], ["O", 0.226, 0.7378, 0.7607], ["O", 0.0991, 0.9802, 0.8847], ["O", 0.8575, 0.9184, 0.5173], ["O", 0.8972, 0.8771, 0.7253], ["O", 0.8327, 0.3658, 0.656], ["In", 0.849, 0.3431, 0.9216], ["In", 0.0444, 0.7266, 0.8297], ["O", 0.8435, 0.5672, 0.6091], ["O", 0.408, 0.2324, 0.6005], ["O", 0.2781, 0.089, 0.8181], ["O", 0.2436, 0.5565, 0.5209], ["O", 0.0446, 0.8762, 0.7916], ["O", 0.9532, 0.1428, 0.5167], ["In", 0.7801, 0.2046, 0.7858], ["O", 0.6417, 0.6223, 0.4286], ["In", 0.7117, 0.1037, 0.6198], ["In", 0.9025, 0.0063, 0.8717], ["O", 0.7495, 0.4353, 0.5262], ["O", 0.2114, 0.5478, 0.9577], ["In", 0.0084, 0.4025, 0.8224], ["O", 0.6952, 0.5891, 0.8794], ["In", 0.4537, 0.1756, 0.8097], ["O", 0.2992, 0.816, 0.5395], ["O", 0.9803, 0.3325, 0.9662], ["O", 0.5405, 0.0364, 0.625], ["In", 0.1177, 0.4885, 0.565], ["In", 0.1, 0.1459, 0.9299], ["In", 0.1834, 0.9482, 0.5733], ["O", 0.465, 0.1774, 0.7459], ["O", 0.7811, 0.2274, 0.5813], ["O", 0.1609, 0.5725, 0.4238], ["O", 0.4289, 0.9547, 0.4446], ["O", 0.5467, 0.7482, 0.8329], ["O", 0.439, 0.5098, 0.9002], ["O", 0.4995, 0.6584, 0.5175], ["O", 0.3294, 0.4676, 0.5903], ["O", 0.2169, 0.2894, 0.9114], ["In", 0.8001, 0.5122, 0.7581], ["In", 0.7502, 0.4135, 0.591], ["O", 0.9133, 0.0795, 0.8121], ["Si", 0.9695, 0.004, 0.4995], ["O", 0.0495, 0.2587, 0.7759], ["O", 0.3581, 0.1291, 0.671], ["O", 0.7157, 0.7563, 0.772], ["O", 0.0867, 0.6579, 0.6933], ["In", 0.1074, 0.0652, 0.7889], ["O", 0.8883, 0.038, 0.6204], ["O", 0.4994, 0.2351, 0.9507], ["O", 0.2734, 0.3174, 0.4481], ["O", 0.1877, 0.4236, 0.8403], ["O", 0.1506, 0.0227, 0.7304], ["O", 0.3311, 0.5892, 0.7119], ["O", 0.674, 0.3151, 0.8968], ["O", 0.482, 0.7274, 0.7562], ["O", 0.3519, 0.5805, 0.8128], ["O", 0.9682, 0.4382, 0.8832], ["O", 0.776, 0.2731, 0.4537], ["In", 0.9711, 0.1819, 0.5793], ["O", 0.9231, 0.1638, 0.9056], ["O", 0.3198, 0.7065, 0.4568], ["O", 0.3322, 0.8349, 0.8889], ["O", 0.3799, 0.699, 0.6221], ["O", 0.8734, 0.8189, 0.8473], ["O", 0.0059, 0.5779, 0.7912], ["O", 0.3825, 0.3983, 0.661], ["In", 0.0878, 0.84, 0.7226], ["In", 0.6265, 0.1255, 0.9114], ["Si", 0.8029, 0.2742, 0.6924], ["O", 0.6281, 0.241, 0.82], ["Si", 0.9531, 0.9053, 0.6306], ["O", 0.6274, 0.5465, 0.7908], ["O", 0.8694, 0.898, 0.9856], ["O", 0.5397, 0.7471, 0.9415], ["O", 0.1549, 0.663, 0.8772], ["In", 0.1597, 0.0878, 0.6708], ["O", 0.9839, 0.4455, 0.4568], ["In", 0.3052, 0.494, 0.4658], ["O", 0.7549, 0.4737, 0.9594], ["O", 0.7548, 0.7078, 0.5254], ["Si", 0.041, 0.29, 0.7278]]}, "structure_after_r2scan": {"lattice_angstrom": [[10.88, 0.0, 0.0], [0.0, 10.88, 0.0], [0.0, 0.0, 33.311]], "sites_fractional": [["Si", 0.0239, 0.0331, 0.4093], ["Si", 0.2263, 0.2433, 0.4087], ["Si", 0.0193, 0.4997, 0.4125], ["Si", 0.1877, 0.7315, 0.4234], ["Si", 0.5063, 0.018, 0.4101], ["Si", 0.7215, 0.2188, 0.4123], ["Si", 0.5329, 0.5177, 0.4099], ["Si", 0.7313, 0.7339, 0.4099], ["Si", 0.1147, 0.3692, 0.3656], ["Si", 0.3732, 0.1328, 0.3697], ["Si", 0.1298, 0.8742, 0.3705], ["Si", 0.3877, 0.6108, 0.3654], ["Si", 0.6291, 0.3708, 0.3682], ["Si", 0.8701, 0.1242, 0.3682], ["Si", 0.619, 0.8743, 0.3699], ["Si", 0.8815, 0.625, 0.373], ["Si", 0.9927, 0.2458, 0.3257], ["Si", 0.2539, 0.0008, 0.3285], ["Si", 0.0004, 0.7511, 0.3291], ["Si", 0.247, 0.4955, 0.3275], ["Si", 0.4978, 0.2519, 0.3272], ["Si", 0.7482, 0.9952, 0.3277], ["Si", 0.4993, 0.7509, 0.3273], ["Si", 0.7553, 0.502, 0.3288], ["Si", 0.125, 0.125, 0.2858], ["Si", 0.375, 0.375, 0.2858], ["Si", 0.125, 0.625, 0.2858], ["Si", 0.375, 0.875, 0.2858], ["Si", 0.625, 0.125, 0.2858], ["Si", 0.875, 0.375, 0.2858], ["Si", 0.625, 0.625, 0.2858], ["Si", 0.875, 0.875, 0.2858], ["Si", 0.0, 0.0, 0.245], ["Si", 0.25, 0.25, 0.245], ["Si", 0.0, 0.5, 0.245], ["Si", 0.25, 0.75, 0.245], ["Si", 0.5, 0.0, 0.245], ["Si", 0.75, 0.25, 0.245], ["Si", 0.5, 0.5, 0.245], ["Si", 0.75, 0.75, 0.245], ["Si", 0.125, 0.375, 0.2041], ["Si", 0.375, 0.125, 0.2041], ["Si", 0.125, 0.875, 0.2041], ["Si", 0.375, 0.625, 0.2041], ["Si", 0.625, 0.375, 0.2041], ["Si", 0.875, 0.125, 0.2041], ["Si", 0.625, 0.875, 0.2041], ["Si", 0.875, 0.625, 0.2041], ["Si", 0.0, 0.25, 0.1633], ["Si", 0.25, 0.0, 0.1633], ["Si", 0.0, 0.75, 0.1633], ["Si", 0.25, 0.5, 0.1633], ["Si", 0.5, 0.25, 0.1633], ["Si", 0.75, 0.0, 0.1633], ["Si", 0.5, 0.75, 0.1633], ["Si", 0.75, 0.5, 0.1633], ["Si", 0.125, 0.125, 0.1225], ["Si", 0.375, 0.375, 0.1225], ["Si", 0.125, 0.625, 0.1225], ["Si", 0.375, 0.875, 0.1225], ["Si", 0.625, 0.125, 0.1225], ["Si", 0.875, 0.375, 0.1225], ["Si", 0.625, 0.625, 0.1225], ["Si", 0.875, 0.875, 0.1225], ["Si", 0.002, 0.9999, 0.0824], ["Si", 0.2519, 0.2495, 0.0816], ["Si", 0.9997, 0.5055, 0.0814], ["Si", 0.2484, 0.7498, 0.0796], ["Si", 0.4997, 0.0019, 0.0792], ["Si", 0.748, 0.2478, 0.0831], ["Si", 0.4986, 0.5017, 0.0802], ["Si", 0.7454, 0.7522, 0.0798], ["Si", 0.1352, 0.3874, 0.0431], ["Si", 0.3694, 0.1236, 0.0371], ["Si", 0.1226, 0.8785, 0.0387], ["Si", 0.3809, 0.6349, 0.037], ["Si", 0.6207, 0.3628, 0.0418], ["Si", 0.8747, 0.1262, 0.044], ["Si", 0.6213, 0.8781, 0.036], ["Si", 0.8764, 0.6292, 0.0392], ["Si", 0.0247, 0.2383, 0.0103], ["Si", 0.2557, 0.9881, 0.9946], ["Si", 0.9708, 0.7839, 0.9986], ["Si", 0.2721, 0.4915, 0.9982], ["Si", 0.4709, 0.2722, 0.9977], ["Si", 0.7686, 0.9954, 1.0], ["Si", 0.477, 0.7786, 0.9913], ["Si", 0.7337, 0.5041, 0.0057], ["O", 0.4448, 0.1144, 0.8785], ["O", 0.3152, 0.9727, 0.613], ["O", 0.7408, 0.3197, 0.7364], ["Si", 0.4023, 0.372, 0.6111], ["O", 0.0093, 0.8459, 0.5887], ["In", 0.7429, 0.7724, 0.698], ["O", 0.2575, 0.3925, 0.7663], ["In", 0.1188, 0.7415, 0.5103], ["O", 0.922, 0.1979, 0.7056], ["O", 0.5892, 0.8822, 0.6852], ["In", 0.3602, 0.6342, 0.5615], ["O", 0.0832, 0.9482, 0.5166], ["In", 0.57, 0.0454, 0.7203], ["O", 0.9514, 0.0012, 0.4506], ["O", 0.6195, 0.5974, 0.9969], ["O", 0.7707, 0.7961, 0.4522], ["O", 0.6916, 0.0313, 0.7674], ["In", 0.2377, 0.5736, 0.6566], ["O", 0.3785, 0.3882, 0.9859], ["O", 0.6885, 0.1568, 0.6811], ["O", 0.9877, 0.4277, 0.7248], ["O", 0.0271, 0.7336, 0.9567], ["O", 0.7202, 0.0799, 0.9636], ["O", 0.3619, 0.8776, 0.9849], ["In", 0.831, 0.8978, 0.782], ["In", 0.6906, 0.7727, 0.8706], ["In", 0.1684, 0.7887, 0.9228], ["In", 0.3803, 0.6529, 0.8661], ["In", 0.8642, 0.7022, 0.5758], ["In", 0.339, 0.2936, 0.7125], ["O", 0.0571, 0.9139, 0.6611], ["Si", 0.3927, 0.0989, 0.6246], ["Si", 0.7332, 0.8318, 0.4985], ["Si", 0.2941, 0.4259, 0.8132], ["O", 0.1495, 0.2612, 0.701], ["Si", 0.5775, 0.6855, 0.7875], ["O", 0.1286, 0.1339, 0.4221], ["In", 0.9268, 0.5275, 0.6643], ["In", 0.1337, 0.4694, 0.9068], ["O", 0.9848, 0.3501, 0.5516], ["O", 0.617, 0.115, 0.4231], ["O", 0.8121, 0.3843, 0.8106], ["O", 0.086, 0.501, 0.6276], ["O", 0.3222, 0.8162, 0.6992], ["O", 0.8377, 0.7941, 0.6379], ["O", 0.217, 0.9973, 0.9429], ["Si", 0.3369, 0.7114, 0.7337], ["O", 0.4885, 0.4725, 0.4548], ["O", 0.0094, 0.6326, 0.5446], ["O", 0.5386, 0.4198, 0.6018], ["In", 0.432, 0.8422, 0.6495], ["In", 0.2873, 0.9937, 0.8761], ["O", 0.6009, 0.891, 0.503], ["In", 0.4018, 0.3031, 0.9017], ["In", 0.8853, 0.3372, 0.4969], ["In", 0.6411, 0.4193, 0.8463], ["O", 0.1225, 0.1299, 0.9954], ["O", 0.1136, 0.1141, 0.6052], ["O", 0.0789, 0.777, 0.4525], ["O", 0.7897, 0.5904, 0.7047], ["In", 0.4271, 0.8284, 0.4889], ["O", 0.392, 0.3338, 0.8347], ["In", 0.595, 0.5631, 0.9364], ["In", 0.132, 0.5511, 0.7483], ["O", 0.7094, 0.9579, 0.8842], ["In", 0.6302, 0.5529, 0.4985], ["O", 0.2147, 0.7276, 0.7621], ["O", 0.0896, 0.9081, 0.8749], ["O", 0.8436, 0.9178, 0.5158], ["O", 0.8838, 0.869, 0.7227], ["O", 0.8126, 0.3564, 0.6572], ["In", 0.8455, 0.3185, 0.924], ["In", 0.0485, 0.7368, 0.8323], ["O", 0.8184, 0.5561, 0.6107], ["O", 0.3883, 0.2248, 0.5989], ["O", 0.2638, 0.0725, 0.8197], ["O", 0.2245, 0.5625, 0.5176], ["O", 0.0336, 0.8695, 0.7874], ["O", 0.9353, 0.1424, 0.516], ["In", 0.7673, 0.1962, 0.7896], ["O", 0.6363, 0.6209, 0.4272], ["In", 0.7002, 0.0926, 0.6222], ["In", 0.9031, 0.9854, 0.872], ["O", 0.7368, 0.4302, 0.527], ["O", 0.2191, 0.5485, 0.9563], ["In", 0.993, 0.4012, 0.8255], ["O", 0.6904, 0.5859, 0.882], ["In", 0.4398, 0.1625, 0.8105], ["O", 0.2848, 0.8146, 0.538], ["O", 0.9861, 0.2977, 0.9663], ["O", 0.5267, 0.0324, 0.6222], ["In", 0.1095, 0.4801, 0.5656], ["In", 0.0997, 0.1569, 0.9334], ["In", 0.17, 0.9503, 0.5732], ["O", 0.4457, 0.171, 0.7463], ["O", 0.7653, 0.2209, 0.5835], ["O", 0.1539, 0.5794, 0.4188], ["O", 0.4222, 0.9605, 0.4449], ["O", 0.538, 0.7405, 0.8319], ["O", 0.4595, 0.4909, 0.8965], ["O", 0.4812, 0.6529, 0.5157], ["O", 0.3063, 0.4537, 0.5836], ["O", 0.2182, 0.2926, 0.9144], ["In", 0.7897, 0.5018, 0.7591], ["In", 0.7254, 0.4041, 0.5922], ["O", 0.902, 0.0687, 0.813], ["Si", 0.9551, 0.0047, 0.499], ["O", 0.0332, 0.2503, 0.7761], ["O", 0.3447, 0.1258, 0.6701], ["O", 0.6999, 0.7521, 0.769], ["O", 0.0741, 0.6478, 0.6945], ["In", 0.0956, 0.0583, 0.7885], ["O", 0.876, 0.0275, 0.6196], ["O", 0.4986, 0.2233, 0.9515], ["O", 0.2688, 0.3242, 0.4468], ["O", 0.1727, 0.4123, 0.8414], ["O", 0.1394, 0.0175, 0.7293], ["O", 0.317, 0.5741, 0.7135], ["O", 0.6805, 0.2887, 0.8948], ["O", 0.4688, 0.7157, 0.7557], ["O", 0.3437, 0.5648, 0.814], ["O", 0.961, 0.4228, 0.8872], ["O", 0.7724, 0.2816, 0.4517], ["In", 0.9543, 0.1796, 0.579], ["O", 0.9394, 0.1462, 0.9018], ["O", 0.3147, 0.711, 0.4501], ["O", 0.3344, 0.8178, 0.8913], ["O", 0.3531, 0.689, 0.621], ["O", 0.8612, 0.807, 0.8424], ["O", 0.9971, 0.5768, 0.7948], ["O", 0.3549, 0.3951, 0.6576], ["In", 0.0769, 0.8336, 0.7222], ["In", 0.6183, 0.1082, 0.9121], ["Si", 0.7883, 0.2633, 0.6939], ["O", 0.6092, 0.2444, 0.8184], ["Si", 0.9444, 0.8968, 0.6299], ["O", 0.62, 0.5403, 0.7919], ["O", 0.8694, 0.89, 0.985], ["O", 0.5179, 0.7405, 0.9452], ["O", 0.157, 0.6461, 0.8774], ["In", 0.1466, 0.0848, 0.6705], ["O", 0.9809, 0.4505, 0.4561], ["In", 0.2969, 0.5028, 0.4636], ["O", 0.7597, 0.4556, 0.9594], ["O", 0.7441, 0.7037, 0.525], ["Si", 0.0267, 0.2829, 0.7283]]}, "definitions": "The barrier for holes is the channel's valence edge less the insulator's, and that for electrons is the insulator's conduction edge less the channel's. By our own rule, the glass's valence edge passes over one filled level for every 20 anions, which in oxides usually puts it 0.2 to 0.7 eV under the highest, and with nitrogen can put it further. Its conduction edge passes over up to as many empty levels that are spread over fewer than ten atoms.", "notes_on_the_results": {"why_null": "Most of this design's stacks have no gap, so charge can cross their interfaces and pin the line-up. The mean barriers are left null, as are those of each stack with no gap."}, "run_times": ["r²SCAN and HSE06 on the channel's crystal in our DFT code (8 atoms): 26 s on 16 vCPUs (Intel Xeon).", "melt, quench and vibrations of the glass with PET-MAD, 6 runs (117 atoms): 1,659 to 2,165 s each on 4 vCPUs (AMD EPYC).", "r²SCAN relaxation of the glass in our DFT code, 6 runs (117 atoms): 215 to 881 s each on 16 vCPUs (AMD EPYC, Intel Xeon).", "levels of the glass in our DFT code, once with HSE06 and twice with dielectric-dependent PBE0, 6 runs (117 atoms): 331 to 595 s each on 16 vCPUs (AMD EPYC, Intel Xeon).", "melt and quench of the insulator on the channel with PET-MAD, 10 runs (234 atoms): 634 to 1,646 s each on 16 vCPUs (Intel Xeon).", "r²SCAN relaxation of the stack in our DFT code, 10 runs (234 atoms): 131 to 443 s each on 16 vCPUs (AMD EPYC, Intel Xeon)."]}